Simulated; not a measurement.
{"reaction": "BH2Et → BH2 + Et", "what": "Loss of Et from ethylborane as a radical, in the gas", "ligands": {"Et": "ethyl"}, "about": "Each species is calculated as one uncharged molecule in vacuum, in its lowest form found, whatever its form in a real solid, liquid or vapour. Molecules are chosen to fill series, and some have never been made.", "series": ["Loss of Et from MH2Et as a radical, in the gas", "Loss of X from BH2X as a radical, in the gas", "Loss of Et from BEtZ2 as a radical, in the gas", "Loss of Et from BEtₙH₃₋ₙ as a radical, in the gas"], "method": {"program": "The DFT code, in Gaussian basis sets, with all electrons and scalar relativity (X2C).", "structures": "Shapes, conformers and spins were searched with the learned potential OrbMol-v2. The lowest few of each spin were then relaxed in PBE0-D3(BJ), which also gave the harmonic vibrations. That used x2c-TZVPPall on C and H, and the energies' basis on other atoms.", "energies": "Single points on those structures, each with a search for lower electronic states, in x2c-TZVPPall (quadruple zeta from K on) with added diffuse functions, and with no counterpoise correction. Open shells are unrestricted, and so is a singlet where that lowers it. Each species has the spin that is lowest in ωB97M-V, which is the main method. ωB97M(2) is a double hybrid.", "CCSD(T)": "On restricted Hartree–Fock orbitals, in x2c-TZVPPall, plus MP2's change on going to x2c-QZVPPall with added diffuse functions. Hf to Hg instead have cc-pwCVTZ-PP and cc-pwCVQZ-PP, with core potentials. The valence is correlated, with any shells just under it, and the rest is frozen. It isn't extrapolated to a complete basis.", "thermal_terms": "An ideal gas at 1 bar, of rigid rotors with PBE0-D3(BJ)'s unscaled harmonic vibrations. The entropy of modes under about 100 cm⁻¹ is damped by Grimme's formula. Only one conformer counts, so entropies and free energies of floppy molecules are rough. All the methods share these terms, and the spin–orbit shift.", "charges_and_bond_orders": "Intrinsic charges and spin populations come from the DFT code's own form of intrinsic atomic orbitals, and bond orders are Wiberg–Mayer indices in similar orbitals.", "spin_orbit_coupling": "Only degenerate radicals' first-order lowering is counted, from their PBE0 orbitals, or for a free atom from the DFT code's built-in PBE atom."}, "check_against_measurements": "This reaction counts as unchecked, as the check had too few cases like it. On 36 measured main-group bond enthalpies (nearly all to H, halogens or alkyls, and none of them to Ga or In), ωB97M-V is off by a mean of 10 kJ/mol (3.1%), and passes the marks that were set beforehand.", "check_of_the_search": "Of 139 random reactions that were searched again, with 2.5 times the effort and other random starts, 0 of 263 species and 2 of 32 saddles came out over 4 kJ/mol lower. The largest fall in a barrier was 41 kJ/mol (13%). The reaction enthalpies moved by a mean of 0.1 kJ/mol (0.04%). That leaves out 1 whose repeat hadn't ended.", "products_less_reactants": {"enthalpy_at_298_K_kJ_per_mol": {"ωB97M-V": 433.9, "PBE0-D3(BJ)": 417.3, "r²SCAN-D4": 396.8, "ωB97M(2)": 431.3, "CCSD(T)": 421.9}, "agreement": "The 5 values agree on its sign. They span 37 kJ/mol, or 9% of ωB97M-V's.", "its_parts_kJ_per_mol": {"ωB97M-V electronic energy": 454.7, "spin–orbit shift": 0.0, "PBE0-D3(BJ) zero-point energy": -28.1, "heating to 298 K": 7.3}, "PBE0-D3(BJ)_entropy_at_298_K_J_per_mol_K": 168, "ωB97M-V_Gibbs_energy_at_1_bar_kJ_per_mol": {"298 K": 384, "500 K": 349, "700 K": 315}, "D3(BJ)_dispersion's_part_of_PBE0's_value_kJ_per_mol": 4.4}, "the_broken_bond_in_PBE0-D3(BJ)": {"ligand": "Et", "distances_Å": {"B–C": 1.548}, "bond_order": 1.08, "relaxed_force_constant_N_per_m": 377, "ligand's_intrinsic_charge_e": -0.1, "ligand's_Bader_charge_e": -0.65, "electronic_energy_to_part_the_unrelaxed_fragments_kJ_per_mol": 483, "their_relaxation_afterwards_kJ_per_mol": {"the rest": -4, "the ligand": -41}}, "ceilings_on_the_rate": {"method": "A rough ceiling, as no path was searched: the equilibrium constant, times the rate at which the two products would rejoin if every collision of hard spheres 5 Å across did so, and at most kT/h. A barrier to rejoining, a change of spin or the need to line up makes the real rate lower, perhaps by powers of ten. It's the forward rate alone, in the high-pressure limit, so a small molecule at a reactor's pressure can be far slower, and a surface far faster. The rates aren't checked against measurements, and an error of 10 kJ/mol changes one 8-fold at 300 °C. The methods share their entropies, whose error can be tenfold too, and isn't in the spread.", "200 °C": {"log10_of_the_rate_per_s": {"ωB97M-V": -29.0, "PBE0-D3(BJ)": -27.2, "r²SCAN-D4": -24.9, "ωB97M(2)": -28.7, "CCSD(T)": -27.7}, "spread_across_methods_in_powers_of_ten": 4.1, "in_ωB97M-V": {"set_by": "the products' parting", "ΔH_kJ_per_mol": 435, "log10_of_the_prefactor_of_exp(−ΔH/RT)_per_s": 19.1}}, "300 °C": {"log10_of_the_rate_per_s": {"ωB97M-V": -20.6, "PBE0-D3(BJ)": -19.1, "r²SCAN-D4": -17.3, "ωB97M(2)": -20.4, "CCSD(T)": -19.5}, "spread_across_methods_in_powers_of_ten": 3.4, "in_ωB97M-V": {"set_by": "the products' parting", "ΔH_kJ_per_mol": 436, "log10_of_the_prefactor_of_exp(−ΔH/RT)_per_s": 19.1}}, "400 °C": {"log10_of_the_rate_per_s": {"ωB97M-V": -14.8, "PBE0-D3(BJ)": -13.5, "r²SCAN-D4": -11.9, "ωB97M(2)": -14.6, "CCSD(T)": -13.8}, "spread_across_methods_in_powers_of_ten": 2.9, "in_ωB97M-V": {"set_by": "the products' parting", "ΔH_kJ_per_mol": 435, "log10_of_the_prefactor_of_exp(−ΔH/RT)_per_s": 19.0}}}, "species": [{"species": "BH2Et", "name": "ethylborane", "formula": "C2H7B", "spin": "singlet", "starts_relaxed": {"by the learned potential": 24, "by DFT, until clearly higher": 1}, "in_PBE0-D3(BJ)": {"bonds_to_the_centre": [{"ligand": "H", "count": 2, "distances_Å": {"B–H": 1.199}, "bond_order": 0.98, "relaxed_force_constant_N_per_m": 365, "ligand's_intrinsic_charge_e": 0.01}, {"ligand": "Et", "count": 1, "distances_Å": {"B–C": 1.548}, "bond_order": 1.08, "relaxed_force_constant_N_per_m": 377, "ligand's_intrinsic_charge_e": -0.1}], "angles_degrees": {"C–B–H": [120, 121], "H–B–H": [118]}, "centre's_charge_e": {"intrinsic": 0.07, "Bader": 1.93}, "dipole_moment_D": 0.71, "highest_filled_level_eV": -8.78, "orbital_gap_eV": 7.53, "zero_point_energy_kJ_per_mol": 221.7, "entropy_at_298_K_J_per_mol_K": 282, "strongest_harmonic_infrared_bands_[cm⁻¹,km/mol]": [[1334, 36], [2561, 112], [2637, 148], [3048, 42], [3118, 56]], "atoms_Å": "B 0.000 0.000 0.000; H 0.397 0.589 0.966; H -1.183 -0.094 -0.163; C 2.452 -0.670 -0.707; C 0.976 -0.562 -1.062; H 2.613 -1.421 0.070; H 3.064 -0.953 -1.566; H 2.834 0.277 -0.321; H 0.593 -1.491 -1.498; H 0.837 0.167 -1.884"}}, {"species": "BH2", "name": "boron dihydride", "formula": "H2B", "spin": "doublet", "⟨S²⟩_in_ωB97M-V": 0.751, "starts_relaxed": {"by the learned potential": 8, "by DFT, until clearly higher": 3}, "in_PBE0-D3(BJ)": {"bonds_to_the_centre": [{"ligand": "H", "count": 2, "distances_Å": {"B–H": 1.191}, "bond_order": 1.0, "relaxed_force_constant_N_per_m": 385, "ligand's_intrinsic_charge_e": 0.03}], "angles_degrees": {"H–B–H": [129]}, "centre's_charge_e": {"intrinsic": -0.07, "Bader": 1.27}, "centre's_intrinsic_spin_population": 1.02, "dipole_moment_D": 0.5, "highest_filled_level_eV": -6.16, "orbital_gap_eV": 3.82, "zero_point_energy_kJ_per_mol": 37.8, "entropy_at_298_K_J_per_mol_K": 194, "strongest_harmonic_infrared_bands_[cm⁻¹,km/mol]": [[978, 8], [2583, 14], [2755, 93]], "atoms_Å": "B 0.000 0.000 0.000; H -1.164 -0.142 0.206; H 0.718 -0.601 -0.736"}}, {"species": "Et", "name": "ethyl radical", "formula": "C2H5", "smiles": "[CH2]C", "spin": "doublet", "⟨S²⟩_in_ωB97M-V": 0.753}], "run_times": ["search over shapes, conformers and spins, with the learned potential OrbMol-v2, 3 runs (3 to 10 atoms): 11 to 18 s each on 4 vCPUs (AMD EPYC, Intel Xeon).", "PBE0-D3(BJ) relaxations and vibrations, in the DFT code, 3 runs (3 to 10 atoms): 20 to 50 s each on 4 vCPUs (AMD EPYC).", "single points in four functionals, with PBE0's charges and bond orders, in the DFT code, 3 runs (3 to 10 atoms): 19 to 58 s each on 4 vCPUs (AMD EPYC).", "CCSD(T) in a triple-zeta basis, and MP2 in a quadruple-zeta one, in the DFT code (10 atoms): 14 s on 8 vCPUs (AMD EPYC).", "CCSD(T) in a triple-zeta basis, and MP2 in a quadruple-zeta one, in the DFT code, 2 runs (3 to 7 atoms): 8 to 9 s each on 4 vCPUs (AMD EPYC).", "PBE0-D3(BJ) single points of the two unrelaxed fragments, in the DFT code (3 atoms): 6 s on 4 vCPUs (AMD EPYC)."]}